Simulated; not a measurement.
{"formula": "AgTaF6", "space_group": "R-3", "property": "Seebeck coefficient against doping and temperature", "of": {"carriers": "electrons"}, "method": {"name": "Boltzmann equation at a constant relaxation time, on r²SCAN's bands with spin–orbit coupling", "program": "The DFT code and BoltzTraP2 26.3.1", "known_error": "In our only tests with gaps over 1 eV in r²SCAN, on three oxides and TiCoSb, whose gaps reach 2.2 eV, it fell short of all 14 measured coefficients, typically by a third."}, "notes": ["BoltzTraP2 interpolated the bands from 59 k-points that symmetry leaves distinct, and misses further points near the edges by about 1 meV.", "Each mass is that of one parabolic band with as many electrons and the same conductivity or Seebeck coefficient.", "The values without an axis are for grains of all orientations side by side.", "While one sign of carrier conducts, the coefficient depends on how the relaxation time changes with energy, and not on its length. The second set of values has scattering in proportion to the density of states, which in doped crystals missed measurements by more, nearly always falling short, and sometimes had the wrong sign.", "Doping only moves the Fermi level in the static crystal's bands, which is crude at 10²¹ per cm³. Phonon drag and polarons are left out, and whether the crystal can be so doped or so heated isn't calculated.", "The remaining notes are on the crystal's structure and ground state.", "r²SCAN puts Cu's and Ag's filled d levels too high, so such a compound's gap is typically 1 to 2 eV too narrow, and can close.", "With spin–orbit coupling a gap in r²SCAN is usually too narrow, so it needn't be nearer the real one than the gap without."], "caution": "Some of these results are doubtful; see the notes after them.", "structure": {"cell": {"a": 5.273, "c": 16.139}, "sites": [["Ag", "3a", 0, 0, 0], ["Ta", "3b", 0, 0, 0.5], ["F", "18f", 0.0003, 0.2944, 0.5689]], "relaxed_in": "r²SCAN", "starting_structure": "a calculated one from the Alexandria database"}, "values": {"net_doping_per_cm3": [1e+18, 1e+19, 1e+20, 1e+21], "seebeck_coefficient_microvolt_per_K": {"300 K": [-761, -563, -365, -174], "600 K": [-823, -624, -426, -227], "900 K": [-848, -649, -451, -251]}, "seebeck_coefficient_with_scattering_by_density_of_states_microvolt_per_K": {"300 K": [-698, -500, -303, -115], "600 K": [-784, -586, -388, -191], "900 K": [-830, -632, -434, -237]}, "seebeck_coefficient_by_axis_microvolt_per_K": {"a": {"300 K": [-770, -571, -374, -183], "600 K": [-829, -631, -432, -234], "900 K": [-852, -654, -455, -255]}, "c": {"300 K": [-745, -546, -349, -154], "600 K": [-808, -609, -411, -212], "900 K": [-837, -639, -440, -240]}}, "conductivity_over_relaxation_time_1e18_per_ohm_m_s": {"300 K": [0.0038, 0.038, 0.37, 3.2], "600 K": [0.0019, 0.019, 0.19, 1.7], "900 K": [0.0012, 0.012, 0.12, 1.1]}, "conductivity_over_relaxation_time_by_axis_1e18_per_ohm_m_s": {"a": {"300 K": [0.0037, 0.037, 0.37, 3.2], "600 K": [0.002, 0.02, 0.19, 1.8], "900 K": [0.0012, 0.012, 0.12, 1.2]}, "c": {"300 K": [0.0039, 0.039, 0.39, 3.2], "600 K": [0.0017, 0.017, 0.17, 1.5], "900 K": [0.001, 0.01, 0.099, 0.92]}}, "fermi_level_above_the_conduction_band_bottom_eV": {"300 K": [-0.17, -0.12, -0.06, 0.01], "600 K": [-0.42, -0.3, -0.18, -0.05], "900 K": [-0.67, -0.49, -0.31, -0.13]}, "conductivity_mass_in_electron_masses": {"300 K": [7.4, 7.5, 7.6, 8.8], "600 K": [15, 15, 15, 17], "900 K": [24, 24, 24, 26]}, "seebeck_mass_in_electron_masses": {"300 K": [7.9, 7.9, 7.9, 7.6], "600 K": [6.4, 6.4, 6.4, 6.1], "900 K": [5.2, 5.2, 5.2, 4.9]}, "highest_power_factor_over_relaxation_time_1e10_W_per_m_K2_s": {"300 K": 9.7, "600 K": 8.8, "900 K": 6.9}, "doping_at_that_power_factor_per_cm3": {"300 K": 9e+20, "600 K": 1e+21, "900 K": 1e+21}, "seebeck_coefficient_at_that_power_factor_microvolt_per_K": {"300 K": -186, "600 K": -227, "900 K": -251}, "gap_of_these_bands_eV": 3.7}, "ground_state": {"method": "r²SCAN", "program": "dft", "energy_above_hull_meV_per_atom": 6, "magnetic_order": "none"}, "notes_on_the_results": {"notes": ["The electrons are so heavy that they may hop rather than move in bands, which the calculation assumes.", "The bands have a gap of 3.70 eV, against a gap of 3.87 eV without spin–orbit coupling.", "Within 0.3 eV of their bottom, the conduction bands have minima at the zone-boundary point k = (0, 0.5, 1) (3 valleys), at Γ (one valley, 0.08 eV higher) and at the zone-boundary point k = (0.5, 0, 0.5) (one valley, 0.17 eV higher). Here k is in the reciprocal axes of the conventional cell. Valleys with a barrier of under 15 meV between them count as one.", "The highest power factor is sought among the dopings of 10¹⁷ to 10²¹ per cm³ that give the coefficient the carriers' own sign, and leave the Fermi level within 0.5 eV of the gap. At 600 and 900 K it is still rising at one of those limits.", "The remaining notes are on the crystal's structure and ground state.", "The crystal lies 6 meV per atom above another structure of this formula, a measured one (COD 1509333) in space group P4_2/mcm."]}, "run_times": {"this_property": ["r²SCAN+SOC single point with band energies, 2 runs (8 atoms, 81 k-points): 9 s (bands at 56 k-points) and 13 s (bands at 43 k-points) on 16 vCPUs (Intel Xeon).", "BoltzTraP2, band interpolation and Boltzmann transport (8 atoms, 9 bands, 59 irreducible k-points): 6 s on 4 vCPUs (AMD EPYC).", "BoltzTraP2, band interpolation and search for valleys (8 atoms, 9 bands, 59 irreducible k-points): 3 s on 4 vCPUs (AMD EPYC).", "Together these used 6.5 vCPU-minutes."]}}